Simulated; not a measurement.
{"formula": "Cs2Ag2TiS4", "space_group": "P4_2/mcm", "property": "phonon spectrum", "method": {"name": "harmonic phonons by finite displacements in r²SCAN+rVV10", "program": "The DFT code for the forces and phonopy 4.13 for the interpolation, with our own scripts for the force constants and sums", "known_error": "In our tests of r²SCAN on insulators without moments, the highest optical frequency at Γ, without any longitudinal shift, was typically 1.3% from the measured one (91 crystals) and the entropy at 298 K 1.2% (62), with nine in ten within about 6 and 4%, but one soft polar mode was 30% too low."}, "notes": ["The force constants are from frozen waves at 6 distinct wavevectors, on a superlattice that is at least 12 Å across.", "The LO–TO splitting is from Born charges and ε∞ found by perturbation theory with r²SCAN.", "The sums over the modes are given whether or not the crystal survives to each temperature, and leave out anharmonicity and thermal expansion.", "An instability between the calculated wavevectors could be missed, as could a weak one to a uniform strain.", "The Debye temperature is that of a Debye spectrum with the same mean frequency, and can lie far from the usual one, which rests on the sound waves.", "The dispersion's lines are in the reciprocal axes of the conventional cell, and run from Γ up to the wave that doubles the primitive cell. A point with * is interpolated, which is least sure for the lowest branches, and can make a real mode imaginary. At ζ = 0 the longitudinal modes have their shift for that direction.", "The remaining notes are on the crystal's structure and ground state.", "r²SCAN+rVV10 puts Cu's and Ag's filled d levels too high, so such a compound's gap is typically 0.6 to 1.1 eV too narrow, and can close."], "structure": {"cell": {"a": 6.005, "c": 13.597}, "sites": [["Cs", "4i", 0.2714, 0.2714, 0], ["Ag", "4e", 0, 0.5, 0.25], ["Ti", "2b", 0, 0, 0.25], ["S", "8o", 0.2158, 0.2158, 0.3513]], "relaxed_in": "r²SCAN+rVV10", "starting_structure": "a measured one from the Crystallography Open Database"}, "values": {"has_imaginary_modes": false, "highest_frequency_cm-1": 431, "optical_frequencies_at_gamma_cm-1": [31, 31, 44, 44, 54, 54, 55, 55, 56, 60, 60, 61, 61, 62, 62, 71, 71, 74, 75, 76, 77, 120, 132, 142, 142, 142, 142, 174, 174, 180, 180, 184, 186, 205, 206, 224, 224, 255, 255, 256, 256, 271, 271, 364, 364, 400, 400, 409, 409, 413, 431], "frequencies_at_zone_boundary_cm-1": {"Z": [20, 20, 22, 22, 36, 36, 43, 43, 53, 53, 55, 55, 60, 60, 62, 62, 65, 65, 68, 68, 74, 74, 83, 83, 134, 134, 142, 142, 142, 142, 174, 174, 180, 180, 186, 186, 206, 206, 224, 224, 255, 255, 256, 256, 271, 271, 364, 364, 400, 400, 409, 409, 430, 430], "M": [29, 32, 45, 45, 46, 48, 50, 50, 50, 52, 52, 54, 57, 57, 57, 59, 72, 72, 78, 80, 93, 93, 105, 107, 125, 125, 126, 127, 127, 134, 180, 180, 186, 186, 196, 199, 201, 201, 202, 204, 256, 256, 266, 266, 269, 269, 363, 365, 412, 412, 416, 420, 420, 421], "A": [31, 31, 47, 47, 47, 47, 47, 47, 52, 52, 54, 54, 57, 57, 58, 58, 72, 72, 79, 79, 93, 93, 106, 106, 125, 125, 127, 127, 130, 130, 182, 182, 184, 184, 197, 197, 202, 202, 203, 203, 256, 256, 267, 267, 269, 269, 364, 364, 412, 412, 418, 418, 420, 420], "X": [36, 36, 41, 41, 47, 48, 48, 48, 48, 55, 55, 56, 57, 58, 62, 63, 65, 67, 68, 69, 71, 76, 100, 101, 122, 129, 133, 136, 139, 140, 173, 178, 181, 188, 191, 194, 199, 203, 215, 217, 259, 261, 262, 265, 266, 267, 363, 364, 402, 412, 412, 413, 418, 428], "R": [40, 40, 41, 41, 44, 44, 47, 47, 50, 50, 55, 55, 62, 62, 63, 63, 66, 66, 67, 67, 74, 74, 101, 101, 126, 126, 134, 134, 139, 139, 175, 175, 185, 185, 192, 192, 201, 201, 216, 216, 260, 260, 264, 264, 266, 266, 364, 364, 405, 405, 415, 415, 423, 423]}, "dispersion_cm-1": {"(ζ, 0, 0)": {"ζ = 0": [0, 0, 0, 31, 31, 44, 44, 54, 55, 55, 55, 56, 59, 59, 61, 61, 62, 62, 71, 74, 75, 75, 77, 77, 120, 132, 142, 142, 142, 147, 174, 174, 180, 182, 184, 186, 205, 206, 224, 224, 255, 255, 256, 259, 271, 271, 364, 365, 400, 400, 409, 413, 430, 431], "ζ = 1/4*": [23, 24, 38, 40, 41, 43, 48, 48, 53, 54, 56, 59, 59, 60, 60, 62, 63, 66, 69, 72, 73, 76, 82, 85, 121, 129, 139, 141, 142, 143, 172, 177, 178, 185, 188, 191, 201, 205, 219, 220, 257, 259, 260, 262, 268, 269, 363, 364, 401, 408, 410, 412, 424, 429], "ζ = 1/2": [36, 36, 41, 41, 47, 48, 48, 48, 48, 55, 55, 56, 57, 58, 62, 63, 65, 67, 68, 69, 71, 76, 100, 101, 122, 129, 133, 136, 139, 140, 173, 178, 181, 188, 191, 194, 199, 203, 215, 217, 259, 261, 262, 265, 266, 267, 363, 364, 402, 412, 412, 413, 418, 428]}, "(ζ, ζ, 0)": {"ζ = 0": [0, 0, 0, 31, 31, 44, 44, 54, 55, 55, 55, 56, 59, 59, 61, 61, 62, 62, 71, 74, 75, 75, 77, 77, 120, 132, 142, 142, 142, 147, 174, 174, 180, 182, 184, 186, 205, 206, 224, 224, 255, 255, 256, 259, 271, 271, 364, 365, 400, 400, 409, 413, 430, 431], "ζ = 1/4*": [33, 33, 38, 41, 43, 45, 49, 51, 53, 54, 56, 57, 58, 58, 62, 64, 67, 69, 73, 75, 77, 79, 84, 86, 122, 131, 135, 136, 138, 141, 175, 176, 182, 183, 193, 197, 199, 204, 213, 214, 258, 259, 262, 266, 267, 268, 363, 365, 406, 409, 413, 414, 421, 425], "ζ = 1/2": [29, 32, 45, 45, 46, 48, 50, 50, 50, 52, 52, 54, 57, 57, 57, 59, 72, 72, 78, 80, 93, 93, 105, 107, 125, 125, 126, 127, 127, 134, 180, 180, 186, 186, 196, 199, 201, 201, 202, 204, 256, 256, 266, 266, 269, 269, 363, 365, 412, 412, 416, 420, 420, 421]}, "(0, 0, ζ)": {"ζ = 0": [0, 0, 0, 31, 31, 44, 44, 54, 54, 55, 55, 56, 59, 59, 61, 61, 62, 62, 71, 71, 74, 75, 75, 85, 132, 136, 142, 142, 142, 142, 174, 174, 180, 180, 186, 186, 205, 206, 224, 224, 255, 255, 256, 256, 271, 271, 364, 365, 400, 400, 409, 409, 431, 431], "ζ = 1/4*": [11, 11, 19, 28, 28, 44, 44, 50, 53, 53, 55, 55, 60, 60, 62, 62, 63, 63, 70, 70, 74, 74, 79, 85, 132, 136, 142, 142, 143, 143, 174, 174, 180, 180, 186, 186, 206, 206, 224, 224, 255, 255, 256, 256, 271, 271, 364, 364, 400, 400, 409, 409, 430, 431], "ζ = 1/2": [20, 20, 22, 22, 36, 36, 43, 43, 53, 53, 55, 55, 60, 60, 62, 62, 65, 65, 68, 68, 74, 74, 83, 83, 134, 134, 142, 142, 142, 142, 174, 174, 180, 180, 186, 186, 206, 206, 224, 224, 255, 255, 256, 256, 271, 271, 364, 364, 400, 400, 409, 409, 430, 430]}}, "density_of_states": {"bin_width_cm-1": 25, "percent_of_modes": [1, 14, 23, 6, 2, 10, 1, 10, 7, 0, 11, 0, 0, 0, 4, 0, 10, 1]}, "mean_frequency_cm-1": 165, "mean_frequency_by_element_cm-1": {"Cs": 60, "Ag": 81, "Ti": 288, "S": 230}, "debye_temperature_of_the_mean_frequency_K": 317, "widest_gap_cm-1": 92, "branch_groups": [{"branches": 24, "range_cm-1": [0, 107], "kinetic_energy_percent": {"Cs": 49, "Ag": 39}}, {"branches": 6, "range_cm-1": [120, 147], "kinetic_energy_percent": {"S": 48, "Ti": 26, "Ag": 25}}, {"branches": 10, "range_cm-1": [172, 224], "kinetic_energy_percent": {"S": 86}}, {"branches": 6, "range_cm-1": [255, 271], "kinetic_energy_percent": {"S": 93}}, {"branches": 2, "range_cm-1": [363, 365], "kinetic_energy_percent": {"S": 100}}, {"branches": 6, "range_cm-1": [400, 431], "kinetic_energy_percent": {"Ti": 54, "S": 46}}], "zero_point_energy_meV_per_atom": 30.8, "vibrational_free_energy_meV_per_atom": {"50 K": 29, "100 K": 23, "200 K": -2, "298 K": -37, "600 K": -188, "1000 K": -446}, "vibrational_entropy_J_per_K_mol_atoms": {"50 K": 7.5, "100 K": 16.7, "200 K": 30.0, "298 K": 38.9, "600 K": 55.6, "1000 K": 68.2}, "isochoric_heat_capacity_J_per_K_mol_atoms": {"50 K": 10.3, "100 K": 16.3, "200 K": 21.4, "298 K": 23.1, "600 K": 24.5, "1000 K": 24.8}, "isochoric_specific_heat_at_298_K_J_per_g_K": 0.317, "mean_on_site_force_constant_N_per_m": {"Cs": 30, "Ag": 60, "Ti": 290, "S": 119}, "rms_displacement_along_one_axis_at_298_K_Å": {"Cs": 0.141, "Ag": 0.152, "Ti": 0.097, "S": 0.121}, "rms_displacement_along_one_axis_at_0_K_Å": {"Cs": 0.048, "Ag": 0.051, "Ti": 0.044, "S": 0.056}, "rms_displacement_by_axis_at_298_K_Å": {"Cs": {"c": 0.143, "perpendicular to c": 0.14}, "Ag": {"c": 0.157, "perpendicular to c": 0.149}, "Ti": {"c": 0.104, "perpendicular to c": 0.094}, "S": {"c": 0.127, "perpendicular to c": 0.117}}}, "ground_state": {"method": "r²SCAN+rVV10", "program": "dft", "energy_above_hull_meV_per_atom": 0, "magnetic_order": "none"}, "notes_on_the_results": {"notes": ["The optical frequencies at Γ are without the shift of the longitudinal modes, which takes none above the highest.", "The zone's boundary is listed only where a wave doubles the cell. The softest mode there has 37% of its kinetic energy on Cs, 37% on Ag and 19% on S, and moves the atoms mostly perpendicular to c."]}, "run_times": {"this_property": ["r²SCAN+rVV10 single point (18 atoms, 64 k-points): 25 s on 4 vCPUs (AMD EPYC).", "r²SCAN+rVV10 single point, 39 runs: from 16 s (18 atoms, 64 k-points) to 69 s (36 atoms, 32 k-points) on 16 vCPUs (AMD EPYC), summing to 27 min.", "r²SCAN DFPT permittivity and Born charges with their ground state (18 atoms, 32 k-points, further k-points of its own for the field's response): 26 s on 16 vCPUs (AMD EPYC).", "phonopy, phonon spectrum and thermal properties from given force constants (18 atoms): 2 s on 4 vCPUs (AMD EPYC).", "phonopy, phonon density of states from given force constants (18 atoms): 2 s on 4 vCPUs (AMD EPYC).", "phonopy, phonon dispersion from given force constants (18 atoms): 2 s on 4 vCPUs (AMD EPYC).", "Together these used 7.4 vCPU-hours."]}}